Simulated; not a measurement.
{"formula": "FeInNpO6", "space_group": "P4_2nm", "property": "electric field gradients and quadrupole couplings", "method": {"name": "r²SCAN+U (U = 2.5 eV on Fe and 1 eV on Np)", "program": "dft", "known_error": "In our tests on 74 crystals, none a known magnet or with a U, 83 quadrupole couplings lay typically 10% from the measured ones, but small ones can be far off, and in four salts with nearly degenerate d orbitals Fe's Mössbauer splittings were mostly 1.6 to 3 times too large."}, "notes": ["The gradients are for atoms at rest. Vzz is the tensor's principal value of largest size. A coupling is the size of eQVzz/h, for the isotope's tabulated quadrupole moment Q (Stone, IAEA, INDC(NDS)-0833, 2021). A site's number counts its element's sites in the structure's order.", "Spin–orbit coupling is left out, which can move the gradients at and beside In and Np. In our tests it moved some heavy elements' by next to nothing, and Bi's in Bi₂Se₃ by over half.", "The gradients are those of the magnetic state, whose order, uneven filling of the orbitals or slight distortion can give a site a gradient or an asymmetry that the structure's symmetry forbids. Where it makes a site's atoms differ, the largest is given. An NQR line leaves out the hyperfine field of that order, which would split it.", "The remaining notes are on the crystal's structure and ground state.", "The ground state's moments on neptunium are the spins alone, without the orbital moments that spin–orbit coupling brings. The real moments on neptunium, and their order, may be quite different, or they may vanish.", "In our tests on oxides, the gap in r²SCAN with a U missed measured ones by 0.5 eV on average, and was about as often too wide as too narrow.", "r²SCAN+U can choose the wrong magnetic order, or give one to a crystal that really has none."], "caution": "Some of these results are doubtful; see the notes after them.", "structure": {"cell": {"a": 4.841, "c": 9.62}, "sites": [["Fe", "2a", 0, 0, 0], ["In", "2a", 0, 0, 0.3318], ["Np", "2a", 0, 0, 0.6653], ["O", "4c", 0.187, 0.187, 0.8348], ["O", "4c", 0.1968, 0.1968, 0.1572], ["O", "4c", 0.2039, 0.2039, 0.5065]], "relaxed_in": "r²SCAN+U (U = 2.5 eV on Fe and 1 eV on Np)", "starting_structure": "a calculated one from the Alexandria database"}, "values": {"sites": {"Fe": {"Vzz_1e21_V_per_m2": -1.63, "asymmetry": 0.85}, "In": {"Vzz_1e21_V_per_m2": 4.53, "asymmetry": 0.42, "Vzz_axis": "at right angles to c", "isotope": "115In", "quadrupole_coupling_size_MHz": 84.6, "highest_NQR_line_MHz": 13.9}, "Np": {"Vzz_1e21_V_per_m2": null}, "O1": {"Vzz_1e21_V_per_m2": -5.23, "asymmetry": 0.38, "isotope": "17O", "quadrupole_coupling_size_MHz": 3.24, "highest_NQR_line_MHz": 0.946}, "O2": {"Vzz_1e21_V_per_m2": -5.45, "asymmetry": 0.34, "isotope": "17O", "quadrupole_coupling_size_MHz": 3.37, "highest_NQR_line_MHz": 0.989}, "O3": {"Vzz_1e21_V_per_m2": -5.73, "asymmetry": 0.47, "isotope": "17O", "quadrupole_coupling_size_MHz": 3.54, "highest_NQR_line_MHz": 1.02}}}, "ground_state": {"method": "r²SCAN+U", "program": "dft", "energy_above_hull_meV_per_atom": 17, "magnetic_order": "ferromagnetic"}, "notes_on_the_results": {"notes": ["In 10²¹ V/m², Vzz comes out as +35.2 (asymmetry 0.02) at Np. That isn't given as a value, since the f shell may be partly filled, and this calculation can't be relied on for which of its orbitals are filled.", "By Löwdin's projections, In's p orbital along the axis of Vzz holds 0.37 electrons, and the two across it 0.40 each on average. These counts move charge from anions to cations, so they compare only between sites with like neighbours, and to about 0.03 electron. In our tests an imbalance of under 0.2 electron followed the gradient poorly.", "Where the asymmetry is near 1, Vzz's sign and axis say little.", "The remaining notes are on the crystal's structure and ground state.", "The electrons with a U may settle in several states, and this is the lowest that a search found in this cell."]}, "run_times": {"this_property": ["r²SCAN+U single point with electric field gradients (18 atoms, 196 k-points, spin-polarised): 37 s on 16 vCPUs (Intel Xeon).", "r²SCAN+U single point (18 atoms, 196 k-points, spin-polarised): 31 s on 16 vCPUs (Intel Xeon).", "Together these used 18 vCPU-minutes."]}}